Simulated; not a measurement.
{"formula": "Mg2ZnP2", "space_group": "P3m1", "property": "point defect", "of": {"defect": "Mg vacancy", "site": ["Mg", "1b", "1/3", "2/3", 0.3596]}, "method": {"name": "HSE06 supercell at one k-point, with the atoms held where r²SCAN left them after a search in PBEsol, and corrected for its size", "program": "VASP 6.6.1, with our DFT code for the band gap and the permittivities, and pydefect 0.10.1 for the correction"}, "notes": ["Only the nearest neighbours are listed, so longer bonds may be left out.", "The remaining notes are on the crystal's structure and ground state.", "The gap in r²SCAN is typically 20 to 30% too narrow, by our tests."], "caution": "Some of these results are doubtful; see the notes after them.", "values": {"host_band_gap_eV": 1.65, "stable_charges": [2, -2], "further_charges_may_be_stable": true, "transition_levels": [{"charges": "+2/-2", "above_valence_band_eV": 0.07, "below_conduction_band_eV": 1.58}]}, "structure": {"cell": {"a": 4.015, "c": 6.551}, "sites": [["Mg", "1a", 0, 0, 0], ["Mg", "1b", "1/3", "2/3", 0.3596], ["Zn", "1c", "2/3", "1/3", 0.7272], ["P", "1a", 0, 0, 0.6099], ["P", "1c", "2/3", "1/3", 0.1335]], "relaxed_in": "r²SCAN", "starting_structure": "a calculated one from the Materials Project"}, "ground_state": {"method": "r²SCAN", "program": "our DFT code", "energy_above_hull_meV_per_atom": 15, "magnetic_order": "none"}, "notes_on_the_results": {"notes": ["Charges from +2 to −2 were calculated, in a supercell of 50 atoms whose images lie 9.6 Å apart. There, at one mean-value k-point, away from Γ, VASP relaxed 24 defect structures with PBEsol, and then, with r²SCAN, the best at each charge that the defect held. A relaxation stops, often at its first step in the second functional, once it is predicted to gain under 4 meV more in the first or 8 meV in the second, and that gain is counted. One that runs out of steps may have up to 50 meV left. The size correction (after Kumagai and Oba) uses a static permittivity of 22 to 26 by axis. Of two sites it is on the one that is lowest at a charge of −2, by 0.28 eV in PBEsol. Its other charges were started only there, and on another site its levels may differ.", "VASP then ran HSE06 on four of the defect's structures and on the perfect cell, with the atoms held. Those are the states that were stable in r²SCAN or might become so, and the hybrid hasn't tested any other charge. The valence-band top is the perfect cell's highest level, moved by r²SCAN's step from its k-point to the true top, and the gap of 1.7 eV is HSE06's by our DFT code.", "As the Fermi level rises through the gap, the defect's charge goes from +2 to −2. (+2/−2) lies 0.07 eV above the valence-band top and 1.58 eV below the conduction-band bottom. It takes more than one electron at once (negative U), and there the charge +1 lies 0.57 eV higher, 0 lies 0.09 eV higher by a hydrogen-like estimate and −1 lies 0.03 eV higher by a hydrogen-like estimate.", "Counting from the valence-band top, the study from r²SCAN's energies, in the same gap, has (+2/−2) at 0.09 eV.", "At a charge of −2, one Zn atom nearby moves 1.2 Å towards the site, and then has 4 P at 2.36 to 2.63 Å, while one other Zn atom moves 1.2 Å towards the site. At a charge of +2, one Zn atom nearby moves 2.4 Å towards the site, and then has 3 P at 2.24 to 2.31 Å, and 3 atoms have between them formed 2 P–P bonds of 2.19 Å.", "At a charge of 0 or above, the vacancy's holes can bond the anions around it in many ways. So further starting structures brought those anions together, or moved one towards the empty site. The most promising new structures, if any, were also relaxed in r²SCAN, and count where it finds them clearly lower. A still lower one isn't ruled out. That near the valence-band top, and at so high a charge, (+2/−2) may not lie in the gap at all, given the error of the correction for the cell's size."], "on_the_method": {"known_error": "This sort of defect wasn't checked systematically, but donors' levels deeper than 0.1 eV were 0.3 eV from measured ones on average, and anion vacancies' 0.5 eV."}}, "run_times": {"this_property": ["Our DFT code, r²SCAN single point (5 atoms, 144 k-points): 5 s on 4 vCPUs (AMD EPYC).", "Our DFT code, HSE06 single point with band energies (5 atoms, 196 k-points, bands at 3 k-points): 33 s on 16 vCPUs (AMD EPYC).", "Our DFT code, r²SCAN single point with band energies (5 atoms, 243 k-points, bands at 4 k-points): 6 s on 4 vCPUs (AMD EPYC).", "Our DFT code, r²SCAN DFPT Γ-point phonons, permittivity and Born charges with their ground state (5 atoms, 196 k-points, 600-point k-mesh for the density and further k-points of its own for the field's response): 52 s on 4 vCPUs (AMD EPYC 9R45).", "pydefect, finite-size charge corrections, 23 runs: 2 to 3 s each on 4 vCPUs (AMD EPYC), summing to 53 s.", "Its runs, timed or not, include those on the perfect crystal, and the semilocal search for the defect's structures."]}}